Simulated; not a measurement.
{"formula": "SrLa2Cu6", "space_group": "P6/mmm", "property": "relaxed structure and formation energy", "method": {"name": "r²SCAN", "program": "dft", "known_error": "On alloys and other crystals with few anions or none in our tests, it missed measured formation enthalpies by 0.05 eV per atom and volumes by 1.5% on average. Its competing phases and elements may have used any of our builds. Put on one zero, their energies agreed within 0.13 meV per atom in nine of ten, but about one magnetic run in fifty ended in another state."}, "notes": ["A learned potential took the relaxation's first steps, and DFT finished it. No distortion of lower symmetry was looked for, except any that an order of spins or orbitals brings, so the crystal may be unstable against one.", "The hull is built from a list of measured and predicted phases of these elements, in the same method. Most of those were relaxed by a learned potential and then loosely by DFT, which in a few left the potential's cell as it was.", "In our tests the cohesive energies of 22 transition metals missed by 0.4 eV per atom on average, and a compound carries its elements' errors in proportion.", "The states at the Fermi level are averaged over about 0.1 eV.", "The formation energy is relative to fcc Sr (ferromagnetic in r²SCAN, unlike the real metal; the moments lower that metal by about 8 meV per Sr atom), double hcp La and fcc Cu.", "Our list of phases has no other structure of this formula, so none was compared."], "structure": {"cell": {"a": 7.418, "c": 3.976}, "sites": [["Sr", "1a", 0, 0, 0], ["La", "2c", "1/3", "2/3", 0], ["Cu", "6k", 0.3354, 0, 0.5]], "relaxed_in": "r²SCAN", "before_relaxation": {"source": "a calculated one from the Alexandria database", "space_group": "P6/mmm", "cell": {"a": 7.486, "c": 3.969}, "sites": [["Sr", "1a", 0, 0, 0], ["La", "2c", "1/3", "2/3", 0], ["Cu", "6k", 0.3355, 0, 0.5]]}}, "values": {"formation_energy_eV_per_atom": -0.128, "energy_above_hull_meV_per_atom": 28, "cohesive_energy_eV_per_atom": 3.8, "band_gap_eV": 0.0, "states_at_fermi_level_per_eV_per_atom": 0.61, "unenhanced_sommerfeld_coefficient_mJ_per_K2_per_mol_of_atoms": 1.43, "density_g_per_cm3": 6.54, "volume_Å3_per_atom": 21.05, "magnetic_order": "none", "dimensions_of_bonding": 3, "is_polar": false, "nearest_neighbours_Å": {"Cu–Cu": 2.44, "La–Cu": 3.17, "Sr–Cu": 3.18}, "neighbours": {"Sr": "12 Cu at 3.18 Å", "La": "12 Cu at 3.17 Å and 2 La at 3.98 Å", "Cu": "3 Cu (1 at 2.44 and 2 at 2.49 Å), 4 La at 3.17 Å and 2 Sr at 3.18 Å"}, "shortest_distances_of_other_pairs_Å": {"Sr–Sr": 3.98}, "lowest_mixture_of_other_formulas": [{"formula": "LaCu2", "space_group": "P6/mmm", "share_of_atoms": 0.556, "formation_energy_eV_per_atom": -0.195, "structure_is_from": "the Materials Project"}, {"formula": "LaCu5", "space_group": "P6/mmm", "share_of_atoms": 0.222, "formation_energy_eV_per_atom": -0.137, "structure_is_from": "the Materials Project"}, {"formula": "SrCu", "space_group": "P6_3/mmc", "share_of_atoms": 0.222, "formation_energy_eV_per_atom": -0.076, "structure_is_from": "the Materials Project"}], "energy_above_that_mixture_meV_per_atom": 28}, "notes_on_the_results": {"notes": ["The relaxed crystal is itself among the listed phases, one from Alexandria.", "No lower state came from starting with parallel or opposed spins."]}, "run_times": {"relaxation_and_ground_state": ["The learned potential PET-MAD, first guess at the structure, which DFT may not use (9 atoms): 9 s on 4 vCPUs (Intel Xeon).", "r²SCAN single point, 11 runs: from 10 s (9 atoms, 225 k-points, light settings) to 35 s (18 atoms, 5×5×5 k-mesh, spin-polarised, light settings) on 4 vCPUs (AMD EPYC), summing to 3.3 min.", "r²SCAN single point (18 atoms, 162 k-points, spin-polarised, light settings): 21 s on 16 vCPUs (AMD EPYC).", "r²SCAN relaxation (9 atoms, 250 k-points, 5 steps): 24 s on 4 vCPUs (AMD EPYC).", "r²SCAN relaxation (9 atoms, 637 k-points, 5 steps): 10 s on 16 vCPUs (AMD EPYC).", "r²SCAN single point with band energies (9 atoms, 270 k-points, bands at 128 k-points): 13 s on 16 vCPUs (AMD EPYC).", "Together these used 27 vCPU-minutes."]}}